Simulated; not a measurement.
{"material": "Sn(100) on HfGeO₄(112) (scheelite structure)", "family": "metal films on oxides and halides", "design": {"metal": "Sn(100)", "substrate": "HfGeO4(112)"}, "interface": "Sn(100) on HfGeO₄(112) (scheelite structure)", "metal_structure": "β-tin", "model": "A clean film on a clean face, at 0 K. It is strained to a common cell with at least six of its atoms to a layer, and never to a smaller one or a multiple of that, even where the two lattices match, so it usually meets the face at many different sites. The work of adhesion is the work to part them, or twice the metal's surface energy if that is less. The contact angle follows from it by the Young–Dupré equation.", "method": "r²SCAN+rVV10 with PAW at 450 eV, in the DFT code. The learned potential PET-MAD searched for the face's reconstruction and the film's placing, and DFT relaxed the lowest that it found, with the ceramic's lower half held and the film's outer layers rigid. There is no dipole correction. Each material's crystal and surface energy, and an insulator's band edges, were calculated once beforehand, and aren't among this design's timed runs.", "check_against_measurements": {"summary": "The work of adhesion was compared with published wetting, mostly read at second hand (Harding 1970, Ogino 1973, Li 1992, Gladkikh 2015, and others). Nearly all is of liquid drops, whose works were divided by 0.78, the median ratio of the liquids' measured tensions to the calculated surface energies. On 46 pairs, changes were 0.73 J/m² off, against 0.84 for predicting none, but changes of substrate alone were no better than predicting none, and Fe, Co and Ni on silica came out about 1 J/m² too low. So the least change is supported only for a change of metal. A single contact angle, fitted to all pairs, does better, at 0.60. Pairs that reacted in the laboratory were left out, though some are allowed here, such as Ti on MgO. The angle was not scored, and the height and the barrier are unchecked. Three pairs that were found later, on Y₂O₃ and BaTiO₃, were missed by 0.4 to 0.6 J/m², and leave those figures nearly as they are. Only 16 of the listed crystals were compared, so the rest are unchecked, as are films of Sb, Bi and compounds.", "properties": {"work of adhesion": {"bar": "missed, with an error in a change of 0.73 J/m² where at most 0.45 was allowed, and 73% of signs right where 80% were needed", "least_change_taken_as_resolved": "0.8 J/m²"}}, "failed": {"a work of adhesion's change between two substrates": "an error in a change of 0.68 J/m², against a bar of 0.45 and 0.60 for predicting no change"}}, "caution": "Some of these results are doubtful; see the notes after them.", "work_of_adhesion_J_per_m2": 1.1, "work_to_part_J_per_m2": 1.1, "work_to_part_before_sides_relax_J_per_m2": 2.12, "work_to_part_by_PET_MAD_J_per_m2": 0.77, "given_back_as_sides_relax_J_per_m2": {"film": 0.42, "ceramic": 0.6}, "contact_angle_degrees": 31, "metal_surface_energy_J_per_m2": 0.59, "ceramic_surface_energy_mean_of_both_faces_J_per_m2": 1.83, "first_layer_above_highest_ceramic_atom_angstrom": 2.09, "first_layer_to_nearest_ceramic_atom": {"Sn–O": {"least_angstrom": 2.08, "mean_angstrom": 2.98, "film_atoms": 14, "film_atoms_near_the_least": 3, "near_means_within_angstrom": 0.35}, "Sn–Ge": {"least_angstrom": 2.63, "mean_angstrom": 3.73, "film_atoms": 14, "film_atoms_near_the_least": 3, "near_means_within_angstrom": 0.35}, "Sn–Hf": {"least_angstrom": 3.41, "mean_angstrom": 4.02, "film_atoms": 14, "film_atoms_near_the_least": 4, "near_means_within_angstrom": 0.35}}, "in_the_top_angstrom_of_a_cell_of_the_bare_face": "5 O", "area_angstrom2": 128.7, "film_principal_strains": [0.067, -0.0691], "angle_as_laid_between_film_shortest_in_plane_bond_and_face_shortest_repeat_degrees": 13.2, "k_mesh": [4, 2, 1], "electron_barrier_with_HSE06_edges_eV": 2.8, "ceramic_HSE06_gap_on_its_mesh_eV": 6.27, "barrier_range_over_the_middle_atoms_eV": 0.86, "barrier_definition": "The bulk's HSE06 conduction edge, lined up on the electrostatic potential at the slab's middle atoms, less the slab's r²SCAN+rVV10 Fermi level. The range is the span of those atoms' line-ups. That span is between single sites of a thin, relaxed slab, and isn't the mean's error. In 173 test designs the innermost atoms alone moved the mean by at most about 0.25 eV.", "bulk_HSE06_and_r2SCAN_edges_seconds_on_16_CPUs": 67, "crystals": ["HfGeO₄ is indexed in I41/a, with a = 4.846 Å, c = 10.479 Å, as DFT relaxed it. It started from the Crystallography Open Database's entry 1001684, which PET-MAD relaxed first."], "structure_relaxed_by_PET_MAD": {"cell_angstrom": [[0.0, 6.26, 0.0], [-20.558, 0.0, 0.0], [0.0, 0.0, 30.431]], "elements": ["O", "O", "O", "O", "O", "O", "O", "O", "O", "O", "O", "O", "Ge", "Ge", "Ge", "Ge", "Ge", "Ge", "Hf", "Hf", "Hf", "Hf", "Hf", "Hf", "O", "O", "O", "O", "O", "O", "O", "O", "O", "O", "O", "O", "O", "O", "O", "O", "O", "O", "O", "O", "O", "O", "O", "O", "Ge", "Ge", "Ge", "Hf", "Hf", "Hf", "Hf", "Hf", "Hf", "Ge", "Ge", "Ge", "O", "O", "O", "O", "O", "O", "O", "O", "O", "O", "O", "O", "O", "O", "O", "O", "O", "O", "O", "O", "O", "O", "O", "O", "Ge", "Ge", "Ge", "Hf", "Hf", "Hf", "Ge", "Ge", "Ge", "Hf", "Hf", "Hf", "O", "O", "O", "O", "O", "O", "O", "O", "O", "O", "O", "O", "Sn", "Sn", "Sn", "Sn", "Sn", "Sn", "Sn", "Sn", "Sn", "Sn", "Sn", "Sn", "Sn", "Sn", "Sn", "Sn", "Sn", "Sn", "Sn", "Sn", "Sn", "Sn", "Sn", "Sn", "Sn", "Sn", "Sn", "Sn", "Sn", "Sn", "Sn", "Sn", "Sn", "Sn", "Sn", "Sn", "Sn", "Sn", "Sn", "Sn", "Sn", "Sn", "Sn", "Sn", "Sn", "Sn", "Sn", "Sn", "Sn", "Sn", "Sn", "Sn", "Sn", "Sn", "Sn", "Sn"], "positions_angstrom": [[-4.477, 1.032, 5.5], [-11.33, 1.032, 5.5], [-18.183, 1.032, 5.5], [-1.642, 1.244, 5.956], [-8.495, 1.244, 5.956], [-15.348, 1.244, 5.956], [-0.134, 5.276, 5.787], [-6.986, 5.276, 5.787], [-13.839, 5.276, 5.787], [-3.188, 4.79, 6.148], [-10.04, 4.79, 6.148], [-16.893, 4.79, 6.148], [-1.65, 5.703, 6.524], [-8.503, 5.703, 6.524], [-15.356, 5.703, 6.524], [-0.171, 2.356, 6.681], [-7.024, 2.356, 6.681], [-13.876, 2.356, 6.681], [-5.12, 5.726, 6.543], [-11.973, 5.726, 6.543], [-18.826, 5.726, 6.543], [-3.523, 2.41, 6.601], [-10.375, 2.41, 6.601], [-17.228, 2.41, 6.601], [-5.503, 3.296, 6.473], [-12.356, 3.296, 6.473], [-19.208, 3.296, 6.473], [-1.54, 3.198, 7.36], [-8.393, 3.198, 7.36], [-15.246, 3.198, 7.36], [-6.332, 0.994, 7.523], [-13.184, 0.994, 7.523], [-20.037, 0.994, 7.523], [-3.671, 0.706, 7.761], [-10.524, 0.706, 7.761], [-17.377, 0.706, 7.761], [-1.395, 5.583, 8.318], [-8.248, 5.583, 8.318], [-15.101, 5.583, 8.318], [-5.445, 5.3, 8.663], [-12.298, 5.3, 8.663], [-19.151, 5.3, 8.663], [-3.692, 3.206, 8.645], [-10.545, 3.206, 8.645], [-17.398, 3.206, 8.645], [-6.65, 2.865, 9.286], [-13.502, 2.865, 9.286], [-20.355, 2.865, 9.286], [-5.14, 3.764, 9.482], [-11.992, 3.764, 9.482], [-18.845, 3.764, 9.482], [-1.713, 3.764, 9.482], [-8.566, 3.764, 9.482], [-15.419, 3.764, 9.482], [0.0, 0.634, 9.482], [-6.853, 0.634, 9.482], [-13.706, 0.634, 9.482], [-3.426, 0.634, 9.482], [-10.279, 0.634, 9.482], [-17.132, 0.634, 9.482], [-1.915, 1.554, 9.673], [-8.772, 1.554, 9.667], [-15.619, 1.551, 9.681], [-4.919, 1.163, 10.285], [-11.776, 1.166, 10.282], [-18.627, 1.163, 10.274], [-3.076, 5.347, 10.283], [-9.954, 5.346, 10.279], [-16.795, 5.336, 10.262], [-0.293, 5.122, 10.665], [-7.157, 5.102, 10.654], [-14.0, 5.135, 10.665], [-4.77, 3.668, 11.192], [-11.681, 3.677, 11.218], [-18.508, 3.664, 11.203], [-2.08, 3.385, 11.573], [-9.019, 3.381, 11.523], [-15.791, 3.398, 11.55], [-0.192, 1.365, 11.689], [-7.065, 1.287, 11.648], [-13.894, 1.361, 11.706], [-3.237, 0.956, 12.321], [-10.078, 0.961, 12.29], [-16.935, 0.962, 12.254], [-1.7, 1.93, 12.606], [-8.467, 1.983, 12.538], [-15.398, 1.941, 12.571], [-3.359, 4.999, 12.324], [-10.181, 5.024, 12.319], [-17.04, 5.006, 12.302], [0.007, 5.01, 12.423], [-6.832, 4.965, 12.424], [-13.698, 5.046, 12.423], [-5.145, 1.93, 12.275], [-11.949, 1.909, 12.261], [-18.821, 1.904, 12.263], [-5.335, 5.913, 12.79], [-12.171, 5.935, 12.804], [-19.022, 5.92, 12.758], [-1.509, 5.427, 13.211], [-8.373, 5.408, 13.185], [-15.219, 5.478, 13.19], [-6.572, 3.328, 13.053], [-13.333, 3.467, 13.242], [0.427, 3.451, 13.264], [-3.937, 3.378, 13.544], [-10.792, 3.38, 13.662], [-17.572, 3.411, 13.564], [-10.135, 6.187, 16.289], [-13.182, 6.899, 16.043], [-15.681, 8.429, 15.212], [-18.18, 6.857, 15.818], [-21.753, 7.961, 15.278], [-24.308, 6.67, 16.099], [-27.29, 7.046, 16.235], [-9.129, 2.412, 15.041], [-12.34, 3.743, 15.157], [-15.596, 4.935, 16.375], [-18.94, 3.746, 15.123], [-21.82, 4.634, 16.308], [-24.701, 3.511, 15.589], [-27.709, 4.13, 16.281], [-8.594, 3.802, 18.976], [-11.509, 4.184, 19.054], [-14.419, 3.863, 18.996], [-17.385, 4.076, 18.981], [-20.304, 4.175, 18.988], [-23.259, 3.816, 19.016], [-26.177, 4.084, 19.088], [-8.958, 6.972, 18.992], [-11.935, 7.331, 18.768], [-14.873, 7.024, 19.088], [-17.791, 7.252, 18.662], [-20.683, 7.278, 19.196], [-23.588, 6.948, 18.913], [-26.536, 7.232, 19.091], [-9.93, 7.138, 21.998], [-12.866, 7.138, 21.998], [-15.803, 7.138, 21.998], [-18.74, 7.138, 21.998], [-21.677, 7.138, 21.998], [-24.614, 7.138, 21.998], [-27.551, 7.138, 21.998], [-10.664, 4.008, 21.998], [-13.601, 4.008, 21.998], [-16.538, 4.008, 21.998], [-19.474, 4.008, 21.998], [-22.411, 4.008, 21.998], [-25.348, 4.008, 21.998], [-28.285, 4.008, 21.998], [-8.461, 4.008, 24.931], [-11.398, 4.008, 24.931], [-14.335, 4.008, 24.931], [-17.272, 4.008, 24.931], [-20.209, 4.008, 24.931], [-23.146, 4.008, 24.931], [-26.082, 4.008, 24.931], [-9.195, 7.138, 24.931], [-12.132, 7.138, 24.931], [-15.069, 7.138, 24.931], [-18.006, 7.138, 24.931], [-20.943, 7.138, 24.931], [-23.88, 7.138, 24.931], [-26.817, 7.138, 24.931]]}, "structure_relaxed_by_DFT": {"cell_angstrom": [[0.0, 6.26, 0.0], [-20.558, 0.0, 0.0], [0.0, 0.0, 30.431]], "elements": ["O", "O", "O", "O", "O", "O", "O", "O", "O", "O", "O", "O", "Ge", "Ge", "Ge", "Ge", "Ge", "Ge", "Hf", "Hf", "Hf", "Hf", "Hf", "Hf", "O", "O", "O", "O", "O", "O", "O", "O", "O", "O", "O", "O", "O", "O", "O", "O", "O", "O", "O", "O", "O", "O", "O", "O", "Ge", "Ge", "Ge", "Hf", "Hf", "Hf", "Hf", "Hf", "Hf", "Ge", "Ge", "Ge", "O", "O", "O", "O", "O", "O", "O", "O", "O", "O", "O", "O", "O", "O", "O", "O", "O", "O", "O", "O", "O", "O", "O", "O", "Ge", "Ge", "Ge", "Hf", "Hf", "Hf", "Ge", "Ge", "Ge", "Hf", "Hf", "Hf", "O", "O", "O", "O", "O", "O", "O", "O", "O", "O", "O", "O", "Sn", "Sn", "Sn", "Sn", "Sn", "Sn", "Sn", "Sn", "Sn", "Sn", "Sn", "Sn", "Sn", "Sn", "Sn", "Sn", "Sn", "Sn", "Sn", "Sn", "Sn", "Sn", "Sn", "Sn", "Sn", "Sn", "Sn", "Sn", "Sn", "Sn", "Sn", "Sn", "Sn", "Sn", "Sn", "Sn", "Sn", "Sn", "Sn", "Sn", "Sn", "Sn", "Sn", "Sn", "Sn", "Sn", "Sn", "Sn", "Sn", "Sn", "Sn", "Sn", "Sn", "Sn", "Sn", "Sn"], "positions_angstrom": [[-4.477, 1.032, 5.5], [-11.33, 1.032, 5.5], [-18.183, 1.032, 5.5], [-1.642, 1.244, 5.956], [-8.495, 1.244, 5.956], [-15.348, 1.244, 5.956], [-0.134, 5.276, 5.787], [-6.986, 5.276, 5.787], [-13.839, 5.276, 5.787], [-3.188, 4.79, 6.148], [-10.04, 4.79, 6.148], [-16.893, 4.79, 6.148], [-1.65, 5.703, 6.524], [-8.503, 5.703, 6.524], [-15.356, 5.703, 6.524], [-0.171, 2.356, 6.681], [-7.024, 2.356, 6.681], [-13.876, 2.356, 6.681], [-5.12, 5.726, 6.543], [-11.973, 5.726, 6.543], [-18.826, 5.726, 6.543], [-3.523, 2.41, 6.601], [-10.375, 2.41, 6.601], [-17.228, 2.41, 6.601], [-5.503, 3.296, 6.473], [-12.356, 3.296, 6.473], [-19.208, 3.296, 6.473], [-1.54, 3.198, 7.36], [-8.393, 3.198, 7.36], [-15.246, 3.198, 7.36], [-6.332, 0.994, 7.523], [-13.184, 0.994, 7.523], [-20.037, 0.994, 7.523], [-3.671, 0.706, 7.761], [-10.524, 0.706, 7.761], [-17.377, 0.706, 7.761], [-1.395, 5.583, 8.318], [-8.248, 5.583, 8.318], [-15.101, 5.583, 8.318], [-5.445, 5.3, 8.663], [-12.298, 5.3, 8.663], [-19.151, 5.3, 8.663], [-3.692, 3.206, 8.645], [-10.545, 3.206, 8.645], [-17.398, 3.206, 8.645], [-6.65, 2.865, 9.286], [-13.502, 2.865, 9.286], [-20.355, 2.865, 9.286], [-5.14, 3.764, 9.482], [-11.992, 3.764, 9.482], [-18.845, 3.764, 9.482], [-1.713, 3.764, 9.482], [-8.566, 3.764, 9.482], [-15.419, 3.764, 9.482], [0.0, 0.634, 9.482], [-6.853, 0.634, 9.482], [-13.706, 0.634, 9.482], [-3.426, 0.634, 9.482], [-10.279, 0.634, 9.482], [-17.132, 0.634, 9.482], [-1.916, 1.556, 9.642], [-8.77, 1.555, 9.633], [-15.619, 1.553, 9.643], [-4.918, 1.172, 10.261], [-11.773, 1.178, 10.255], [-18.625, 1.177, 10.247], [-3.077, 5.346, 10.266], [-9.951, 5.343, 10.259], [-16.792, 5.336, 10.242], [-0.276, 5.115, 10.646], [-7.138, 5.102, 10.636], [-13.989, 5.13, 10.641], [-4.753, 3.662, 11.176], [-11.668, 3.674, 11.197], [-18.493, 3.668, 11.182], [-2.068, 3.388, 11.549], [-9.005, 3.388, 11.502], [-15.774, 3.405, 11.528], [-0.182, 1.373, 11.646], [-7.064, 1.296, 11.627], [-13.895, 1.362, 11.672], [-3.22, 0.963, 12.275], [-10.072, 0.969, 12.246], [-16.92, 0.981, 12.208], [-1.676, 1.926, 12.587], [-8.476, 1.978, 12.531], [-15.384, 1.952, 12.575], [-3.346, 5.003, 12.32], [-10.184, 5.023, 12.312], [-17.033, 5.021, 12.291], [0.033, 4.993, 12.41], [-6.826, 4.968, 12.411], [-13.689, 5.032, 12.4], [-5.135, 1.936, 12.279], [-11.952, 1.913, 12.266], [-18.809, 1.921, 12.266], [-5.326, 5.915, 12.75], [-12.167, 5.935, 12.743], [-19.012, 5.931, 12.707], [-1.489, 5.444, 13.168], [-8.365, 5.426, 13.153], [-15.206, 5.492, 13.16], [-6.561, 3.336, 13.03], [-13.336, 3.455, 13.195], [0.452, 3.448, 13.236], [-3.923, 3.368, 13.511], [-10.803, 3.393, 13.598], [-17.562, 3.427, 13.496], [-9.855, 5.92, 16.214], [-12.925, 6.879, 15.799], [-15.556, 8.28, 15.248], [-18.23, 6.906, 15.705], [-21.658, 7.972, 15.236], [-24.193, 6.585, 15.928], [-27.129, 7.075, 15.948], [-9.124, 2.351, 15.052], [-12.325, 3.676, 15.164], [-15.473, 4.882, 16.164], [-18.806, 3.731, 15.161], [-21.73, 4.594, 16.186], [-24.63, 3.444, 15.586], [-27.722, 4.175, 16.214], [-8.723, 3.746, 18.844], [-11.603, 4.21, 18.723], [-14.536, 3.79, 18.876], [-17.477, 4.091, 18.64], [-20.412, 4.221, 18.883], [-23.361, 3.796, 18.799], [-26.3, 4.188, 18.952], [-9.136, 6.941, 18.927], [-12.064, 7.358, 18.615], [-14.973, 6.914, 18.986], [-17.891, 7.283, 18.567], [-20.808, 7.31, 18.959], [-23.768, 6.94, 18.794], [-26.733, 7.319, 18.85], [-9.954, 7.136, 21.837], [-12.891, 7.136, 21.837], [-15.828, 7.136, 21.837], [-18.765, 7.136, 21.837], [-21.702, 7.136, 21.837], [-24.639, 7.136, 21.837], [-27.576, 7.136, 21.837], [-10.689, 4.006, 21.837], [-13.626, 4.006, 21.837], [-16.562, 4.006, 21.837], [-19.499, 4.006, 21.837], [-22.436, 4.006, 21.837], [-25.373, 4.006, 21.837], [-28.31, 4.006, 21.837], [-8.486, 4.006, 24.77], [-11.423, 4.006, 24.77], [-14.36, 4.006, 24.77], [-17.297, 4.006, 24.77], [-20.234, 4.006, 24.77], [-23.17, 4.006, 24.77], [-26.107, 4.006, 24.77], [-9.22, 7.136, 24.77], [-12.157, 7.136, 24.77], [-15.094, 7.136, 24.77], [-18.031, 7.136, 24.77], [-20.968, 7.136, 24.77], [-23.905, 7.136, 24.77], [-26.842, 7.136, 24.77]]}, "notes_on_the_results": {"warnings": ["The first layer's atoms have moved sideways against one another by 0.9 Å in rms, so that layer has turned or rearranged under the rest of the film, and the results are for that structure. In PET-MAD this placing takes 0.77 J/m² to part, against a median of 0.75 for all 16.", "The first layer has been pulled out of shape. For 2 of its 14 Sn, the nearest atom of the film's other layers is 4.02 to 4.06 Å away, against 3.02 Å as it was laid. Parting the film just behind that layer wasn't calculated."]}, "run_times": ["search of a film's placings with PET-MAD (164 atoms): 187 s on 16 vCPUs (AMD EPYC).", "r²SCAN+rVV10 relaxation of a slab, 6 runs (56 to 164 atoms): 82 to 1,926 s each on 16 vCPUs (AMD EPYC).", "r²SCAN+rVV10 levels of a slab (164 atoms): 201 s on 16 vCPUs (AMD EPYC)."]}